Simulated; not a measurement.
{"title": "SF₄ breaking its S–F bond, on bare rutile TiO₂(110)", "sort": "an etchant's dissociation", "process": "chemical etching, by neutral molecules or atoms in a vacuum, with no ions, light or solvent", "equation": "the surface + SF₄(g) → F (on 1 Ti) + SF₃ (on 1 O)", "notation": "A star marks an atom that is bound to the rest of the solid, a dot a dangling bond, and (g) one molecule or atom in the gas.", "surface": "bare rutile TiO₂(110).", "molecules": ["SF₄, sulfur tetrafluoride"], "series": [{"series": "A molecule breaks one of its bonds on a bare surface (the surface: bare rutile TiO₂(110))", "what_changes": "the etchant", "here": "SF₄"}, {"series": "A molecule breaks one of its bonds on a bare surface (the etchant: SF₄)", "what_changes": "the surface and its site", "here": "bare rutile TiO₂(110)"}], "method": {"slab": "The slab was cut from the bulk crystal, with 3 trilayers, of which the lowest is held. Its back has split water, which stands in for the crystal below. For this record DFT relaxed all but the 54 held atoms of the slab's 126 (Ti₃₆H₁₂O₇₈), in a periodic cell of 10.97 by 10.97 Å at 72° (1.15 nm²) that is 27.5 Å high.", "dft": "Plane-wave PAW DFT, with a cutoff of 570 eV (around which the plane waves fade out), a 2×2 mesh of k-points shifted from Γ by 0.5 and 0.5 of a step, Gaussian smearing of 0.01 eV and a dipole correction. Each gas is one molecule in a box, at the same cutoff. Structures were converged on r²SCAN+rVV10's own forces, to 0.03 eV/Å unless a doubt says otherwise, by our optimiser, in which a learned potential only chooses the next point. Each energy is then a single point with a search for lower electronic states, magnetic ones included. The values in HSE06-D3(BJ), rev-vdW-DF2, RPBE and ωB97M-V are such single points on r²SCAN+rVV10's structures, and not those methods' own minima or saddles. RPBE has no dispersion term, so can put a state that dispersion binds, as it does a large adsorbed molecule, far too high.", "search": "Paths were searched with the potential PET-MAD (PET-MAD-S 1.6, learned from r²SCAN without spin), with D3(BJ) added. From 2 choices of reacting atoms it relaxed 98 poses with the bonds half made, tried to climb from 5 of them to saddles, and drove the bonds from 10 other starts, and found 10 paths, repeats included. One of the lowest paths was then tried in DFT. A lower path, or another reaction altogether, may exist. Any barrier between the gas and the path's start wasn't searched for in DFT. Beside those counts, a second search from 23 new starts, with another learned potential, offered DFT two further paths. The lowest product was sought from poses of the whole gas, and then by 648 relaxations in another learned potential, with the fragments set down at random sites or as in like cases' products. DFT relaxed 5 of the forms that those searches gave. The times that are listed leave out those searches' runs on the potentials.", "zero_point_terms": "They are harmonic, from the vibrations of 14 atoms at and around the reacting bonds, with all the others held."}, "known_errors": ["This sort of step hasn't been checked against measurements. Where 17 saddles from the same search were set against experiments, mostly for small molecules on silicon and metals, r²SCAN+rVV10's energy from the gas was off by 0.38 eV on average (70% of their mean size), and too low in 16.", "In a random 44 steps with a whole barrier, a harder search from another seed moved that by a mean 0.04 eV (3%), and lowered no highest saddle by over 0.05 eV, but in two it found only a barrier 0.3 or 0.5 eV (5 or 48%) higher. Of eight with a partial or stray path, it lowered one by 1.05 eV (75% of those barriers' mean). Of 11 with no barrier, it gave a saddle in one. ", "Energies are electronic ones, extrapolated to no smearing, with no zero-point, thermal or entropy terms and no spin–orbit coupling. They hold for this slab and coverage, and the slab's size wasn't varied for this case."], "doubts": ["Some of these results are doubtful; see the notes after them."], "reacting_bonds": {"mechanism_searched": "One S–F bond parts. The halves were drawn towards open atoms of the surface, but are free to end anywhere, or to part further.", "site_and_mechanism": "with F drawn to Ti and S to O", "bonds_to_break": ["F130–S127"], "pairs_that_the_search_drew_together": ["Ti97–F130", "O121–S127"]}, "outcome": "No barrier was found along this path. DFT followed it downhill to the reacted state. It starts 0.29 eV below the reactants apart, with the gas's nearest atom 3.2 Å from one of the surface's. The gas can also stay whole, as the adsorbed complex, and the barrier from that is unknown. The lowest product found with no other bond of the gas parted is F (on 1 Ti) + SF₃ (on 1 O and 1 Ti).", "values": [{"quantity": "barrier from the path's start to its end", "definition": "No saddle was found, in r²SCAN+rVV10. The other methods didn't test that.", "eV": {"r²SCAN+rVV10": 0.0}}, {"quantity": "adsorption energy", "definition": "The energy of the adsorbed complex less that of the reactants apart. It's negative where the gas binds, before it reacts. Only places near the reacting sites were searched.", "eV": {"r²SCAN+rVV10": -0.9, "HSE06-D3(BJ)": -0.78, "rev-vdW-DF2": -0.7, "RPBE": 0.18, "ωB97M-V": -0.89}, "agreement": "The slab's 4 methods with dispersion agree on the sign, and span 0.20 eV, or 22% of r²SCAN+rVV10's value. RPBE, without dispersion, has the opposite sign to r²SCAN+rVV10.", "zero_point_term_to_add_eV": {"r²SCAN+rVV10": 0.01}}, {"quantity": "reaction energy", "definition": "The energy of the path's end less that of the reactants apart. It's negative where the step releases energy. The product is the minimum in which this path ends, and may not be the lowest.", "eV": {"r²SCAN+rVV10": -1.56, "HSE06-D3(BJ)": -1.55, "rev-vdW-DF2": -1.33, "RPBE": -0.54, "ωB97M-V": -1.59}, "agreement": "The slab's 4 methods with dispersion agree on the sign, and span 0.26 eV, or 17% of r²SCAN+rVV10's value. RPBE, without dispersion, has the same sign as r²SCAN+rVV10.", "zero_point_term_to_add_eV": {"r²SCAN+rVV10": 0.01}}, {"quantity": "reaction energy to the lowest product found", "definition": "The energy of the same bond's splitting, to the lowest product of a separate search over sites and conformers, which a learned potential proposed and DFT relaxed. No path to that product was calculated. This case's series take this value. In it S127 is bonded to O125, F130, F131 and F129; F128 is bonded to Ti100.", "eV": {"r²SCAN+rVV10": -1.81, "HSE06-D3(BJ)": -1.67, "rev-vdW-DF2": -1.55, "RPBE": -0.51, "ωB97M-V": -1.8}, "agreement": "The slab's 4 methods with dispersion agree on the sign, and span 0.26 eV, or 14% of r²SCAN+rVV10's value. RPBE, without dispersion, has the same sign as r²SCAN+rVV10."}], "states": {"about": "All of these are r²SCAN+rVV10's, unless a key names another method. An atom's number is its place in the cell, and a bonded neighbour is any atom within about 1.3 times the sum of the covalent radii, which at a saddle can be a mere contact. Energies count from the surface before the step, with any arriving gas far away. A slab's gap and edges are those of the whole thin slab at its k-points, surface states and underside included, so they aren't the material's own. Those points omit Γ, so they can overstate even the slab's gap, and serve only to compare states. Where a molecule has no bound empty level, its LUMO is a state of its box. The dipole is the whole cell's, and is positive where its positive end is on top.", "in_order": [{"state": "the surface before the step", "is": "a minimum", "bonded_neighbours_Å": {"Ti97": "O85 1.80, O109 1.94, O118 1.94, O114 1.94, O117 1.94", "O121": "Ti108 1.82, Ti103 1.82"}, "bader_charges_e": {"Ti97": 2.33, "O121": -1.04}, "gap_eV": {"r²SCAN+rVV10": 2.38, "HSE06-D3(BJ)": 3.51}, "band_edges_from_the_vacuum_eV": {"r²SCAN+rVV10": {"highest_filled": -7.6, "lowest_empty": -5.22}, "HSE06-D3(BJ)": {"highest_filled": -8.33, "lowest_empty": -4.82}}, "dipole_e_Å": -0.52}, {"state": "the arriving gas", "is": "a molecule of SF₄", "lengths_Å": {"F130–S127": 1.66}, "bonded_neighbours_Å": {"S127": "F128 1.56, F129 1.56, F131 1.66, F130 1.66", "F130": "S127 1.66"}, "bader_charges_e": {"S127": 2.69, "F130": -0.66}, "homo_lumo_gap_eV": {"r²SCAN+rVV10": 5.69, "HSE06-D3(BJ)": 7.04}}, {"state": "the adsorbed complex", "is": "a minimum off the path, the lowest that was found with the gas whole, which may lie at another site", "energy_eV": -0.9, "lengths_Å": {"F130–S127": 1.91, "F130–Ti97": 2.09, "F128–Ti98": 2.95}, "bonded_neighbours_Å": {"Ti97": "O85 1.89, O117 1.93, O118 1.95, O114 1.95, O109 1.97, F130 2.09", "Ti98": "O86 1.79, O118 1.92, O109 1.93, O119 1.94, O110 1.95", "S127": "F129 1.55, F128 1.56, F131 1.59, F130 1.91", "F128": "S127 1.56", "F130": "S127 1.91, Ti97 2.09"}, "bader_charges_e": {"Ti97": 2.38, "Ti98": 2.32, "S127": 2.7, "F128": -0.69, "F130": -0.66, "sum over the atoms from the gas": 0.02}, "gap_eV": {"r²SCAN+rVV10": 2.39, "HSE06-D3(BJ)": 3.53}, "dipole_e_Å": -0.11}, {"state": "the path's start", "is": "no minimum, but the point from which DFT's free relaxation began, as the potential's search placed it", "energy_eV": -0.29, "lengths_Å": {"F130–S127": 1.69, "Ti97–F130": 3.59, "O121–S127": 3.38}}, {"state": "the path's end", "is": "a minimum", "energy_eV": -1.56, "lengths_Å": {"F130–S127": 3.12, "Ti97–F130": 1.77, "O121–S127": 1.74}, "bonded_neighbours_Å": {"Ti97": "F130 1.77, O118 1.96, O117 1.96, O109 1.96, O114 1.96, O85 2.22", "O121": "S127 1.74, Ti108 2.03, Ti103 2.03", "S127": "F129 1.56, F131 1.58, F128 1.67, O121 1.74", "F130": "Ti97 1.77"}, "bader_charges_e": {"Ti97": 2.4, "O121": -1.18, "S127": 2.59, "F130": -0.62, "sum over the atoms from the gas": -0.05}, "gap_eV": {"r²SCAN+rVV10": 2.42, "HSE06-D3(BJ)": 3.58}, "dipole_e_Å": -0.75, "other_bonds_since_the_reactants": "O85–Ti97 parted"}]}, "structures": {"about": "Positions in Å of the reacting groups and the atoms that hold them, with the vacuum along +z. The minima and saddles are r²SCAN+rVV10's. The slab is periodic in its plane, so two bonded atoms may be printed a cell apart.", "the path's start": "O85 3.33 10.46 12.86; Ti97 3.32 10.46 14.66; Ti103 2.60 13.94 15.02; Ti108 0.22 12.20 15.02; O109 3.80 12.31 14.97; O114 1.41 10.56 14.96; O117 2.86 8.60 14.96; O118 5.24 10.34 14.96; O121 1.41 13.07 16.09; S127 2.24 12.21 19.26; F128 3.27 11.62 20.27; F129 1.00 11.31 19.55; F130 2.75 11.02 18.17; F131 1.71 13.21 20.47", "the path's end": "O85 3.33 10.45 12.85; Ti97 3.32 10.46 15.07; Ti103 2.69 14.00 14.83; Ti108 0.12 12.13 14.90; O109 3.81 12.35 14.86; O114 1.37 10.56 14.89; O117 2.84 8.57 14.92; O118 5.27 10.35 14.92; O121 1.47 13.03 16.12; S127 1.81 13.14 17.82; F128 1.95 13.25 19.48; F129 0.93 11.87 18.05; F130 3.28 10.56 16.84; F131 0.72 14.27 17.91"}, "notes_on_the_results": {"doubts": ["Binding on this face swings with the number of layers. On the bare slab, split water is bound about 0.1 eV (8%) more strongly than the mean for six and seven layers, and NH₃ within 2% of it. The slab's highest filled level lies in its lower half, about 0.3 eV inside the upper half's gap."]}, "run_times": ["search for the step's paths with the learned potential PET-MAD and D3(BJ) (131 atoms): 2,270 s on 16 vCPUs (AMD EPYC).", "starts for a second search with the learned potential PET-MAD and D3(BJ) (131 atoms): 257 s on 8 vCPUs (Intel Xeon).", "searches for saddles and their ends with a learned potential, and not DFT (131 atoms): 48 s on one shared H100.", "single points on a second search's paths with the learned potential PET-MAD and D3(BJ) (131 atoms): 178 s on 4 vCPUs (AMD EPYC).", "r²SCAN+rVV10 relaxation, with the learned potential PET-MAD choosing the steps, 8 runs (126 to 131 atoms): 116 to 276 s each on 16 vCPUs (AMD EPYC, AMD EPYC 9755, Intel Xeon, Intel Xeon 6975P-C).", "r²SCAN+rVV10 single point, with a search for lower electronic states, 10 runs (126 to 131 atoms): 341 to 823 s each on 16 vCPUs (AMD EPYC, AMD EPYC 9755, Intel Xeon, Intel Xeon 6975P-C).", "r²SCAN+rVV10 relaxation of a molecule in the DFT code, with the learned potential PET-MAD choosing the steps (5 atoms): 26 s on 8 vCPUs (AMD EPYC).", "r²SCAN+rVV10 single point of a molecule in the DFT code, with a search for lower electronic states (5 atoms): 24 s on 8 vCPUs (AMD EPYC).", "r²SCAN+rVV10 search for saddles and their ends in the DFT code, with the learned potential PET-MAD choosing the steps (131 atoms): 1,363 s on 16 vCPUs (Intel Xeon).", "rev-vdW-DF2 single point, with a search for lower electronic states, 2 runs (126 to 131 atoms): 185 to 407 s each on 16 vCPUs (Intel Xeon, Intel Xeon 6975P-C).", "RPBE single point, with a search for lower electronic states, 2 runs (126 to 131 atoms): 94 to 208 s each on 16 vCPUs (AMD EPYC, Intel Xeon 6975P-C).", "HSE06-D3(BJ) single point, with a search for lower electronic states (131 atoms): 41 s on one H100.", "ωB97M-V single point, with a search for lower electronic states (131 atoms): 80 s on one H100.", "rev-vdW-DF2 single point of a molecule in the DFT code, with a search for lower electronic states (5 atoms): 17 s on 8 vCPUs (AMD EPYC).", "RPBE single point of a molecule in the DFT code, with a search for lower electronic states (5 atoms): 8 s on 8 vCPUs (AMD EPYC).", "HSE06-D3(BJ) single point of a molecule in the DFT code, with a search for lower electronic states (5 atoms): 17 s on 8 vCPUs (AMD EPYC).", "ωB97M-V single point of a molecule in the DFT code, with a search for lower electronic states (5 atoms): 55 s on 8 vCPUs (AMD EPYC).", "HSE06-D3(BJ) single point, with a search for lower electronic states (126 atoms): 2,253 s on 16 vCPUs (Intel Xeon).", "a run of the DFT code that needed more memory, 2 runs (126 to 131 atoms): 1,242 to 1,266 s each on 16 vCPUs (AMD EPYC, AMD EPYC 9R45).", "ωB97M-V single point, with a search for lower electronic states (126 atoms): 6,034 s on 32 vCPUs (Intel Xeon).", "rev-vdW-DF2 single points on 2 structures in the DFT code, with a search for lower electronic states (131 atoms): 660 s on 16 vCPUs (Intel Xeon).", "RPBE single points on 2 structures in the DFT code, with a search for lower electronic states (131 atoms): 408 s on 16 vCPUs (Intel Xeon).", "HSE06-D3(BJ) single points on 2 structures in the DFT code, with a search for lower electronic states (131 atoms): 5,012 s on 16 vCPUs (Intel Xeon).", "ωB97M-V single points on 2 structures in the DFT code, with a search for lower electronic states (131 atoms): 170 s on one H100.", "r²SCAN+rVV10 force constants by finite differences in the DFT code, 3 runs (126 to 131 atoms): 1,572 to 3,758 s each on 16 vCPUs (AMD EPYC 9R45, Intel Xeon).", "r²SCAN+rVV10 force constants by finite differences in the DFT code (5 atoms): 89 s on 8 vCPUs (AMD EPYC)."]}